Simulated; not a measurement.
{"formula": "IrSe2", "space_group": "Pnma", "property": "the gap and the moments in a hybrid functional", "method": {"name": "a hybrid functional, starting from the crystal as relaxed in r²SCAN", "program": "dft", "settings": {"hybrid": "B3LYP"}, "run_in": "B3LYP", "as_run": ["The DFT code calculated the crystal as relaxed in r²SCAN, with no atom moved, in B3LYP, which has 20% exact exchange at every range, with parameters fitted to molecules."], "in_general": "Bands and any moments are made self-consistent in the hybrid from the ground state's magnetic order, with atoms held and without spin–orbit coupling. The less a crystal screens, the more exact exchange it needs. In our tests against 125 nonmagnetic solids' measured gaps, HSE06 was mostly nearer where PBE0 gave under 5 eV, which averaged 0.5 too wide. PBE0 was nearer above. Beyond 6.5 eV both fell short. The DFT code gives the levels and the moments, and our own scripts find the band edges among them."}, "notes": ["The DFT code calculated the crystal as relaxed in r²SCAN, with no atom moved, in B3LYP, which has 20% exact exchange at every range, with parameters fitted to molecules."], "values": {"band_gap_by_B3LYP_in_eV": 1.07}, "structure": {"cell": {"a": 21.147, "b": 3.762, "c": 5.98}, "sites": [["Ir", "4c", 0.0764, 0.25, 0.0692], ["Ir", "4c", 0.3048, 0.25, 0.057], ["Se", "4c", 0.1223, 0.25, 0.4501], ["Se", "4c", 0.2617, 0.25, 0.6814], ["Se", "4c", 0.3614, 0.25, 0.4264], ["Se", "4c", 0.491, 0.25, 0.7236]], "relaxed_in": "r²SCAN", "starting_structure": "a measured one from the Crystallography Open Database"}, "notes_on_the_results": {"notes": ["Band gap (B3LYP): 1.07 eV, indirect, from a point near k = (0, 0.14, 0) to the zone-boundary point k = (0, 0.5, 0.5). The least direct gap is 1.42 eV, at a point near k = (0, 0, 0.13). r²SCAN's own gap is 0.24 eV, and its least direct gap is 0.63 eV. Here k is in the reciprocal axes of the conventional cell."]}, "run_times": {"this_calculation": ["B3LYP single point (24 atoms, 42 k-points): 42 s on 32 vCPUs (AMD EPYC).", "B3LYP single point with band energies, 3 runs (24 atoms, 42 k-points): from 72 s (bands at 7 k-points) to 2.3 min (bands at 8 k-points) on 32 vCPUs (AMD EPYC), summing to 5.0 min.", "Together these used 3.0 vCPU-hours."]}}